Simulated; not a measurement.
{"formula": "LaNb7O12", "space_group": "P2_1/c", "property": "point defect", "of": {"defect": "C on O's site", "site": ["O", "2c", 0, 0, 0.5]}, "method": {"name": "HSE06 supercell at one k-point, with the atoms held where r²SCAN left them after a search in PBEsol, and corrected for its size", "program": "VASP 6.6.1, with our DFT code for the band gap and the permittivities, and pydefect 0.10.1 for the correction", "known_error": "Only two deep acceptors' levels were checked, which were 0.06 and 0.13 eV deeper than measured."}, "notes": ["Only the nearest neighbours are listed, so longer bonds may be left out."], "caution": "Some of these results are doubtful; see the notes after them.", "structure": {"cell": {"a": 10.797, "b": 9.226, "c": 10.341, "beta": 104.35}, "sites": [["La", "4e", 0.3335, 0.017, 0.0508], ["Nb", "4e", -0.0001, 0.1146, 0.8398], ["Nb", "4e", 0.1489, 0.6273, 0.9613], ["Nb", "4e", 0.1553, 0.1254, 0.6176], ["Nb", "4e", 0.2799, 0.1159, 0.4075], ["Nb", "4e", 0.2824, 0.6235, 0.2324], ["Nb", "4e", 0.4118, 0.6343, 0.0319], ["Nb", "4e", 0.419, 0.1192, 0.6846], ["O", "2a", 0, 0, 0], ["O", "2c", 0, 0, 0.5], ["O", "4e", 0.0043, 0.2323, 0.6839], ["O", "4e", 0.1363, 0.741, 0.621], ["O", "4e", 0.1388, 0.5056, 0.7839], ["O", "4e", 0.1508, 0.0089, 0.7937], ["O", "4e", 0.1508, 0.236, 0.9541], ["O", "4e", 0.2809, 0.7291, 0.4208], ["O", "4e", 0.2912, 0.2313, 0.2206], ["O", "4e", 0.4139, 0.7304, 0.6873], ["O", "4e", 0.4238, 0.2491, 0.0186], ["O", "4e", 0.4292, 0.502, 0.3562], ["O", "4e", 0.4309, 0.5007, 0.8621]], "relaxed_in": "r²SCAN", "starting_structure": "a calculated one from the Materials Project"}, "values": {"host_band_gap_eV": 1.21, "stable_charges": null, "transition_levels": [{"charges": "0/-2", "above_valence_band_eV": null, "below_conduction_band_eV": null}]}, "ground_state": {"method": "r²SCAN", "program": "our DFT code", "energy_above_hull_meV_per_atom": 0, "magnetic_order": "none"}, "notes_on_the_results": {"notes": ["Charges from 0 to −2 were calculated, in a supercell of 80 atoms whose images lie 9.2 Å apart. There, at one mean-value k-point, away from Γ, VASP relaxed nine defect structures with PBEsol, and then, with r²SCAN, the best at each charge that the defect held. A relaxation stops, often at its first step in the second functional, once it is predicted to gain under 4 meV more in the first or 8 meV in the second, and that gain is counted. One that runs out of steps may have up to 50 meV left. The size correction (after Kumagai and Oba) uses a static permittivity of 24 to 39 by axis. Of three sites it is on the one that is lowest at a charge of −2, by 0.67 and 1.63 eV in PBEsol. Its other charges were started only there, and on another site its levels may differ. Of the 13 sites that O has, only three were calculated.", "VASP then ran HSE06 on two of the defect's structures and on the perfect cell, with the atoms held. Those are the states that were stable in r²SCAN or might become so, and the hybrid hasn't tested any other charge. The valence-band top is the perfect cell's highest level, moved by r²SCAN's step from its k-point to the true top, and the gap of 1.2 eV is HSE06's by our DFT code.", "As the Fermi level rises through the gap, the defect's charge seems to go from 0 to −2. (0/−2) isn't settled: at a charge of −1, not every starting structure settled in the search for a distortion that traps its hole. Whatever that state's energy, the charges 0 and −2 cross 0.80 eV above the valence-band top and 0.41 eV below the conduction-band bottom. The charge of 0 may not be stable at all, since the state at a charge of −1 may lie lower. No positive state was found to be stable in the gap.", "Counting from the valence-band top, the study from r²SCAN's energies, in the same gap, has (0/−2) unsettled at 0.81 eV.", "At a charge of −2, it has 4 Nb at 2.08 to 2.10 Å, where O had 4 Nb at 2.11 to 2.15 Å. At a charge of 0, it has 4 Nb at 2.08 to 2.11 Å, where O had 4 Nb at 2.11 to 2.15 Å.", "No run was made at a positive charge, since the search stops where PBEsol shows no level of the defect's own for more holes, so such a state isn't ruled out. Not every starting structure settled in the search for a distortion that traps a hole at a charge of −2, so a lower state at a charge of −1 may have been missed.", "The remaining notes are on the crystal's structure and ground state.", "At its size, the gap in r²SCAN is typically 20 to 40% too narrow, by our tests, and can be under half the real one."]}, "run_times": {"this_property": ["Our DFT code, r²SCAN single point (80 atoms, 12 k-points): 94 s on 4 vCPUs (Intel Xeon Platinum 8488C).", "Our DFT code, HSE06 single point (80 atoms, 6 k-points): 5.6 min on 32 vCPUs (AMD EPYC).", "Our DFT code, r²SCAN single point with band energies (80 atoms, 24 k-points, bands at 4 k-points): 76 s on 4 vCPUs (Intel Xeon 6975P-C).", "Our DFT code, r²SCAN DFPT Γ-point phonons, permittivity and Born charges with their ground state (80 atoms, 36 k-points, further k-points of its own for the field's response): 46 s on one H100 GPU.", "pydefect, finite-size charge corrections, 9 runs: 2 to 3 s each on 4 vCPUs, summing to 23 s.", "Its runs, timed or not, include those on the perfect crystal, and the semilocal search for the defect's structures."]}}